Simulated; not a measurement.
{"material": "amorphous SiO₂/largely crystalline HfO₂ with an oxide layer of 75% Pr and 25% P", "family": "dipole layers between amorphous silica and largely crystalline hafnia", "design": {"dopant": "Pr", "codopant": "P", "share": 25}, "added_cations_1e14_per_cm2": {"P": 1.81, "Pr": 5.44}, "method": "Learned potentials made this structure. NEP89 quenched the two films, and PET-MAD relaxed them, and then, with every mass set to 25 u, melted the middle of the stack at 5000 K, held it at 3200 K for 4.5 ps, cooled it to 1400 K in 9 ps and then to 100 K, and relaxed it. r²SCAN in our DFT code at 500 eV (PAW, Γ point, dipole correction) then relaxed it for up to 12 steps, towards 0.12 eV/Å. Atoms tagged 0 stayed where the potentials put them, and those tagged 2 moved as one body. The undoped stacks' and crystalline oxides' values were calculated beforehand in our DFT code, with the same PAW files. A threshold shift is the vacuum step of a blank, which is the same stack with a layer of HfO₂, less this stack's. The learned potential is poor for open 4f shells, so it melted La in place of Pr, and only the DFT relaxation tells the two apart. There Pr is trivalent, with its 4f electrons held in the core, so their levels are left out of the gap. In trials with P alone, no chain of bonds joined the silica to the hafnia in 3 of 16 cells. The shift of such a cell is that of two separate faces with the oxide between them, and not of a bonded gate stack.", "check_against_measurements": "This method missed its check: for six elements, differences between mean shifts were 0.32 V off, where 0.25 was allowed and predicting no change gives 0.44. That supports a large change's direction, and not its size. The other quantities are unchecked. No measured shift was compared for P. No measured shift was compared for Pr.", "limits": "There is no silicon channel, gate metal or fixed charge, and the layer was put at the interface by hand. The potentials have no explicit long-range electrostatics. PET-MAD's energies favour large dipoles more than r²SCAN's do, so it probably exaggerates differences between layers. The slab's free faces can set its gap. The melt's height is fixed by an assumed volume for each oxide, which the added thickness mostly repeats.", "note": "This is one small glass. Its step scatters from glass to glass by 0.6 to 1.2 V, depending on the layer, so only the mean of many is a prediction. A state's shares are as our DFT code divides it among the atoms, and another division would give other shares.", "caution": "Some of these results are doubtful; see the notes after them.", "zero_of_the_shifts": "The blank only adds HfO₂ to HfO₂, which should shift nothing, yet its vacuum step lies 0.26 ± 0.05 V from that of the stack with no layer, for an unknown cause. So the zero of these shifts is unsure by about that much, and those from the blank were mostly more negative than the measured ones.", "threshold_shift_of_all_cells_V": {"mean": -0.484, "standard_error": 0.085, "cells": 127, "mean_from_the_stack_with_no_layer": -0.223}, "r2SCAN": {"vacuum_step_hafnia_less_silica_eV": -0.918, "slab_gap_eV": 4.407, "highest_filled_state_shares": {"Si": 0.0, "O": 0.95, "Hf": 0.04, "Pr": 0.0, "P": 0.0}, "lowest_empty_state_shares": {"Si": 0.23, "O": 0.65, "Hf": 0.03, "Pr": 0.1, "P": 0.0}, "threshold_shift_V": -1.014, "largest_force_left_eV_per_angstrom": 0.362, "dopants": {"P": {"effective_coordination_number": 3.95, "oxygen_bond_angstrom": 1.538, "share_of_its_oxygens_on_Si": 0.25, "share_of_its_oxygens_on_Hf": 0.25}, "Pr": {"effective_coordination_number": 5.43, "oxygen_bond_angstrom": 2.401, "share_of_its_oxygens_on_Si": 0.31, "share_of_its_oxygens_on_Hf": 0.62}}, "Si_O_Si_bridges": 42, "oxygens_on_one_Si": 12, "O_O_bonds": 0}, "structure_from_the_learned_potentials": {"cell_angstrom": [10.5, 10.5, 30.0], "elements": "Si O O O O Si Si O O O Si O Si O O Si Si O Si Si O O O O O O O Si O O Si O O O O O O O Si O Si Si O O Si O Si O O O O Si O O O O Si O O O Si O O Si O O Si O O Si Si Si O Hf Hf O O O O O O O O Hf O Hf O O O O O Hf O Hf O Hf O O O O O Hf Hf O O Hf Hf O O O O O Hf Hf O O O O Hf Hf O O O O Hf Hf O O O O Hf Hf O O Hf Hf O Hf Hf O O O Hf O O O Pr O O Pr O O O O O Pr P O Pr Pr O O P O Pr O", "tags": "0000010110110111001010101011001011000011011001010110110111100001101001002212221211111122212121211221211122121112221111221221121112222221122122111111111111111111111111", "positions_angstrom": [[2.89, 8.423, 5.922], [7.888, 6.806, 6.27], [8.286, 2.009, 7.248], [9.665, 8.575, 5.774], [4.387, 8.602, 5.346], [0.557, 4.483, 14.415], [6.776, 9.222, 8.803], [4.027, 3.107, 10.126], [0.182, 5.157, 12.944], [8.072, 8.752, 7.939], [0.514, 9.212, 17.238], [7.772, 5.902, 14.364], [1.938, 3.24, 6.989], [7.341, 0.146, 9.341], [9.487, 0.408, 15.032], [9.246, 5.17, 9.972], [1.843, 8.073, 8.463], [3.144, 2.26, 6.509], [8.516, 9.812, 15.621], [1.388, 6.0, 6.464], [6.386, 2.133, 10.674], [4.971, 0.527, 5.757], [10.488, 1.157, 18.918], [1.742, 9.541, 5.564], [8.051, 5.214, 11.006], [8.966, 5.626, 8.458], [0.016, 6.084, 10.507], [7.136, 7.338, 14.087], [0.643, 9.047, 7.922], [0.4, 2.81, 6.685], [10.218, 2.079, 10.159], [2.182, 4.626, 6.226], [4.244, 6.328, 11.101], [8.821, 8.881, 20.88], [7.006, 9.18, 5.511], [5.868, 2.868, 6.201], [1.496, 6.551, 7.995], [10.315, 5.756, 6.166], [3.3, 7.59, 11.173], [6.295, 8.349, 10.051], [8.16, 8.385, 6.345], [7.395, 0.842, 10.774], [8.947, 1.408, 11.064], [10.125, 0.452, 6.294], [8.85, 5.644, 6.835], [1.296, 2.14, 10.685], [0.329, 9.528, 6.384], [2.365, 8.205, 9.977], [4.987, 1.571, 8.26], [9.788, 3.613, 9.944], [2.026, 6.967, 12.153], [9.874, 1.693, 7.266], [1.676, 8.093, 17.123], [4.327, 8.793, 11.76], [2.157, 7.042, 5.486], [6.747, 7.74, 12.562], [5.979, 8.78, 11.593], [2.096, 4.538, 11.167], [6.724, 10.263, 11.817], [5.635, 9.435, 7.676], [4.702, 1.822, 6.668], [6.578, 3.609, 8.562], [3.113, 8.473, 7.539], [1.048, 5.727, 11.68], [2.163, 4.328, 14.497], [1.97, 3.516, 8.574], [2.376, 3.295, 10.123], [10.328, 1.296, 8.751], [8.047, 4.34, 6.371], [5.467, 2.658, 9.404], [7.188, 3.207, 7.093], [5.518, 9.542, 6.063], [3.524, 2.16, 22.826], [0.024, 0.69, 24.219], [1.857, 7.558, 19.39], [7.02, 2.16, 22.83], [5.269, 4.647, 24.596], [5.275, 7.088, 24.647], [5.223, 8.795, 20.99], [5.276, 9.897, 24.592], [1.832, 6.108, 20.858], [1.759, 8.83, 20.993], [8.821, 0.88, 20.828], [3.537, 10.254, 20.562], [1.146, 0.061, 16.62], [0.058, 5.028, 20.539], [0.021, 4.688, 22.639], [0.018, 7.411, 22.834], [0.029, 9.939, 22.635], [1.537, 2.73, 17.079], [1.777, 9.894, 24.59], [5.258, 7.549, 19.28], [3.521, 4.688, 22.64], [3.532, 4.923, 20.52], [0.022, 2.162, 22.833], [7.016, 4.981, 20.481], [3.581, 1.042, 18.72], [3.522, 7.409, 22.836], [8.77, 4.647, 24.594], [0.296, 9.087, 18.882], [7.026, 7.407, 22.827], [10.45, 1.873, 16.146], [0.012, 10.304, 20.561], [6.987, 2.246, 14.944], [1.776, 1.836, 24.642], [3.525, 0.69, 24.217], [5.313, 2.274, 19.214], [8.768, 7.092, 24.654], [5.251, 6.094, 20.746], [0.06, 3.668, 19.106], [1.835, 3.55, 20.939], [3.528, 9.934, 22.635], [7.022, 5.941, 24.223], [8.77, 3.277, 23.121], [6.78, 8.933, 18.992], [3.528, 8.923, 19.02], [0.35, 6.32, 18.823], [1.818, 0.869, 20.649], [7.021, 0.692, 24.221], [8.772, 8.527, 23.118], [8.713, 3.556, 20.971], [1.77, 4.644, 24.595], [8.776, 9.9, 24.587], [7.054, 3.68, 18.89], [8.808, 2.325, 19.326], [1.772, 8.525, 23.118], [7.079, 1.181, 19.107], [5.292, 3.539, 20.888], [5.757, 4.096, 13.144], [5.27, 1.84, 24.649], [5.271, 3.28, 23.121], [5.275, 8.525, 23.12], [1.766, 7.086, 24.648], [7.023, 9.937, 22.638], [0.017, 5.94, 24.224], [7.041, 10.213, 20.532], [3.443, 6.337, 18.879], [1.773, 3.278, 23.119], [3.519, 5.939, 24.226], [3.51, 3.623, 18.926], [8.77, 1.84, 24.648], [7.023, 4.685, 22.639], [1.745, 2.368, 19.175], [8.774, 6.032, 20.584], [8.927, 2.56, 17.169], [5.021, 0.529, 15.346], [7.346, 4.177, 16.554], [7.916, 8.611, 14.727], [5.586, 7.31, 14.71], [3.534, 9.994, 16.902], [0.1, 5.316, 15.726], [9.443, 8.986, 16.752], [7.24, 0.111, 16.329], [5.226, 0.861, 20.708], [5.352, 5.416, 16.386], [7.827, 3.95, 12.823], [4.82, 6.783, 15.981], [3.4, 6.623, 15.469], [3.988, 5.214, 13.152], [8.706, 7.579, 18.862], [10.246, 3.055, 14.506], [4.975, 7.867, 17.057], [6.247, 1.274, 15.855], [6.803, 6.264, 18.764], [2.014, 5.148, 16.935], [5.792, 2.162, 17.057]]}, "structure_after_r2SCAN": {"cell_angstrom": [10.5, 10.5, 30.0], "elements": "Si O O O O Si Si O O O Si O Si O O Si Si O Si Si O O O O O O O Si O O Si O O O O O O O Si O Si Si O O Si O Si O O O O Si O O O O Si O O O Si O O Si O O Si O O Si Si Si O Hf Hf O O O O O O O O Hf O Hf O O O O O Hf O Hf O Hf O O O O O Hf Hf O O Hf Hf O O O O O Hf Hf O O O O Hf Hf O O O O Hf Hf O O O O Hf Hf O O Hf Hf O Hf Hf O O O Hf O O O Pr O O Pr O O O O O Pr P O Pr Pr O O P O Pr O", "tags": "0000010110110111001010101011001011000011011001010110110111100001101001002212221211111122212121211221211122121112221111221221121112222221122122111111111111111111111111", "positions_angstrom": [[2.89, 8.423, 5.922], [7.888, 6.806, 6.27], [8.286, 2.009, 7.248], [9.665, 8.575, 5.774], [4.387, 8.602, 5.346], [0.507, 4.479, 14.305], [6.776, 9.222, 8.803], [4.034, 3.105, 10.12], [0.146, 5.22, 12.88], [8.072, 8.752, 7.939], [0.961, 9.122, 16.936], [8.012, 5.747, 14.072], [1.938, 3.24, 6.989], [7.334, 0.153, 9.325], [9.903, 0.21, 14.702], [9.257, 5.196, 9.971], [1.843, 8.073, 8.463], [3.144, 2.26, 6.509], [8.909, 9.667, 15.356], [1.388, 6.0, 6.464], [6.403, 2.133, 10.669], [4.971, 0.527, 5.757], [10.999, 1.15, 18.678], [1.742, 9.541, 5.564], [8.03, 5.236, 10.949], [8.966, 5.626, 8.458], [0.044, 6.106, 10.468], [7.383, 7.205, 13.885], [0.643, 9.047, 7.922], [0.4, 2.81, 6.685], [10.229, 2.091, 10.158], [2.182, 4.626, 6.226], [4.273, 6.322, 11.027], [9.322, 8.903, 20.603], [7.006, 9.18, 5.511], [5.868, 2.868, 6.201], [1.496, 6.551, 7.995], [10.315, 5.756, 6.166], [3.338, 7.584, 11.158], [6.271, 8.346, 10.022], [8.16, 8.385, 6.345], [7.404, 0.828, 10.761], [8.944, 1.422, 11.054], [10.125, 0.452, 6.294], [8.85, 5.644, 6.835], [1.303, 2.146, 10.688], [0.329, 9.528, 6.384], [2.395, 8.213, 9.97], [4.987, 1.571, 8.26], [9.796, 3.624, 9.955], [2.069, 6.972, 12.138], [9.874, 1.693, 7.266], [2.122, 8.005, 16.804], [4.377, 8.755, 11.797], [2.157, 7.042, 5.486], [6.913, 7.718, 12.421], [6.024, 8.756, 11.576], [2.102, 4.547, 11.154], [6.741, 10.252, 11.799], [5.635, 9.435, 7.676], [4.702, 1.822, 6.668], [6.578, 3.609, 8.562], [3.113, 8.473, 7.539], [1.066, 5.756, 11.652], [2.118, 4.506, 14.419], [1.97, 3.516, 8.574], [2.384, 3.297, 10.122], [10.328, 1.296, 8.751], [8.047, 4.34, 6.371], [5.47, 2.66, 9.4], [7.188, 3.207, 7.093], [5.518, 9.542, 6.063], [4.023, 2.189, 22.536], [0.523, 0.719, 23.929], [2.347, 7.545, 19.127], [7.519, 2.188, 22.541], [5.768, 4.676, 24.306], [5.774, 7.117, 24.357], [5.709, 8.821, 20.708], [5.775, 9.926, 24.302], [2.3, 6.111, 20.587], [2.244, 8.839, 20.709], [9.312, 0.886, 20.54], [4.033, 10.262, 20.268], [1.587, -0.038, 16.291], [0.534, 5.013, 20.256], [0.52, 4.716, 22.349], [0.517, 7.44, 22.544], [0.528, 9.968, 22.345], [1.921, 2.639, 16.741], [2.276, 9.923, 24.3], [5.744, 7.547, 19.026], [4.02, 4.717, 22.351], [4.012, 4.917, 20.217], [0.521, 2.191, 22.543], [7.514, 4.997, 20.178], [4.074, 1.022, 18.382], [4.021, 7.438, 22.546], [9.269, 4.676, 24.305], [0.791, 9.08, 18.584], [7.525, 7.436, 22.538], [10.873, 1.724, 15.799], [0.512, 10.31, 20.278], [7.452, 2.143, 14.609], [2.275, 1.864, 24.353], [4.024, 0.718, 23.928], [5.808, 2.29, 18.88], [9.267, 7.12, 24.364], [5.716, 6.099, 20.484], [0.605, 3.715, 18.734], [2.302, 3.546, 20.648], [4.027, 9.962, 22.346], [7.521, 5.97, 23.933], [9.269, 3.306, 22.831], [7.241, 8.972, 18.707], [3.993, 8.908, 18.747], [0.808, 6.332, 18.544], [2.334, 0.877, 20.369], [7.52, 0.721, 23.932], [9.271, 8.556, 22.829], [9.262, 3.57, 20.671], [2.269, 4.672, 24.305], [9.275, 9.929, 24.297], [7.626, 3.714, 18.566], [9.302, 2.313, 19.034], [2.27, 8.554, 22.829], [7.568, 1.207, 18.837], [5.799, 3.558, 20.551], [5.719, 3.988, 13.17], [5.769, 1.869, 24.359], [5.77, 3.308, 22.831], [5.774, 8.554, 22.83], [2.265, 7.115, 24.359], [7.522, 9.966, 22.348], [0.516, 5.968, 23.934], [7.517, 10.242, 20.244], [3.903, 6.313, 18.623], [2.272, 3.306, 22.829], [4.018, 5.968, 23.936], [3.95, 3.609, 18.621], [9.269, 1.869, 24.358], [7.522, 4.714, 22.35], [2.245, 2.335, 18.88], [9.278, 6.039, 20.344], [9.415, 2.35, 16.895], [5.442, 0.507, 15.12], [8.036, 4.134, 16.199], [8.241, 8.421, 14.561], [5.84, 7.142, 14.527], [3.96, 9.924, 16.618], [-0.094, 5.088, 15.704], [9.875, 8.877, 16.499], [7.67, 0.036, 16.044], [5.701, 0.893, 20.391], [6.081, 5.4, 16.363], [7.762, 3.779, 12.625], [5.28, 6.574, 15.888], [3.87, 6.163, 15.49], [4.009, 5.2, 13.085], [9.192, 7.616, 18.674], [10.39, 2.963, 14.234], [5.35, 7.785, 16.83], [6.703, 1.226, 15.576], [7.32, 6.321, 18.578], [2.097, 5.045, 16.796], [6.333, 2.155, 16.76]]}, "notes_on_the_results": {"known_limit": "Where our DFT code holds a lanthanide's 4f shell in the core, it uses pslibrary's PAW files with an added f projector. That projector was set by agreement with VASP, so a repeat in VASP isn't wholly independent. "}, "run_times": ["melt and quench of 2 cells with the learned potential PET-MAD, 64 runs (166 atoms): 2,110 to 5,185 s each on 4 vCPUs (AMD EPYC, Intel Xeon).", "r²SCAN relaxation in our DFT code, 127 runs (166 atoms): 153 to 1,042 s each on 16 vCPUs (AMD EPYC, Intel Xeon).", "HSE06 single point in our DFT code, 4 runs (166 atoms): 473 to 722 s each on 16 vCPUs (AMD EPYC)."]}